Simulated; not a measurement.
{"formula": "DyRh2Ge2", "space_group": "I4/mmm", "property": "optical response and colour of a metal", "method": {"name": "r²SCAN", "program": "our DFT code", "known_error": "In our tests on 21 metals, its reflectance near 633 nm missed the measured one by 4 percentage points in the median, but by 19 to 28 in copper, TiN and AuAl₂, and in an earlier test by 38 in VN."}, "notes": ["The spectrum is that of independent particles, without local fields or spin–orbit coupling. The free electrons' damping isn't calculated, but taken as 0.1 eV. The transitions between bands are smeared by 0.1 eV, and their lifetimes, which would smooth peaks and dips, are left out.", "A reflectance is a flat surface's at normal incidence, and the colour is that of its mirror reflection in daylight. They and ε are means over polarisations. The film is free-standing and has that mean ε, and the sunlight is AM1.5G. The sphere is far smaller than the wavelength, and a value for a range is a mean over photon energy.", "The 4f electrons of Dy are held in the core, so every transition from or to them is missing.", "The lowest plasmon is taken as the first energy at which ε₁ rises through zero with an ε₂ under 2, or under 5 if that zero is sharp. The strongest peak of energy loss can lie far higher. Over 8 eV ε₁ often grazes zero, so the plasmon can be many eV wide, and another zero could have counted. Its energy hasn't been tested against measurement.", "The remaining notes are on the crystal's structure and ground state.", "Dy is calculated as trivalent, with its 4f electrons held in the core, so their moment and levels are left out. Its PAW file is pslibrary's, regenerated with an added f projector that was set by agreement with VASP."], "values": {"unscreened_plasma_energy_of_free_electrons_eV": 4.17, "least_unscreened_plasma_energy_over_polarisations_eV": 3.47, "polarisation_of_plasmon_and_onset": "along c", "lowest_plasmon_eV": 15.35, "interband_onset_eV": null, "reflectance_percent": {"450 nm": 44, "550 nm": 50, "633 nm": 53, "650 nm": 54}, "permittivity_at_633_nm": {"ε1": -0.57, "ε2": 16}, "interband_ε2": {"0.5 eV": 48, "0.75 eV": 38, "1 eV": 31, "1.25 eV": 23, "1.5 eV": 20, "2 eV": 16, "3 eV": 9.6, "5 eV": 8.2}, "plasmonic_quality_−ε1/ε2_at_633_nm": 0.04, "colour_CIELAB": {"L*": 76, "a*": 1, "b*": 7, "C*": 7}, "sunlight_absorbed_by_an_opaque_piece_percent": 44, "daylight_through_a_10_nm_film_percent": 30, "width_of_hyperbolic_range_eV": 0.0, "absorption_of_a_small_sphere_in_water_um2_per_um3": {"400 to 700 nm": 20, "700 to 1350 nm": 5.4}, "mean_interband_ε2_from_800_to_2500_nm": 31}, "structure": {"cell": {"a": 4.103, "c": 10.281}, "sites": [["Dy", "2a", 0, 0, 0], ["Rh", "4d", 0, 0.5, 0.25], ["Ge", "4e", 0, 0, 0.3783]], "relaxed_in": "r²SCAN", "starting_structure": "a calculated one from the Materials Project"}, "ground_state": {"method": "r²SCAN", "program": "our DFT code", "energy_above_hull_meV_per_atom": 0, "magnetic_order_without_4f_moments": "none"}, "notes_on_the_results": {"notes": ["The free electrons' plasma energy is 4.17 eV (3.5 across c and 5.3 along c). The plasmon is given for light polarised along c, where the crystal conducts best. That polarisation's ε₁ first rises through zero at 2.50 eV, but with an ε₂ of 6.7 that is too damped to count as a plasmon. The lowest zero that is sharp, or has little loss, is the plasmon at 15.35 eV.", "For light polarised along c, the ε₂ of the transitions between bands is already over 1 at 0.3 eV, the lowest energy that is looked at, so no onset is given. A clear window, in which it stays under 1 just above the plasmon, is looked for only where the plasmon lies under 5 eV.", "At 633 nm, by axis, ε is 1.8 + 20i across c and −5.3 + 9.6i along c. Depending on the polarisation, it reflects 52% across c and 56% along c, a contrast of 4 points.", "The absorption of a small sphere of it in water has no strong, clear peak between 0.5 and 5 eV, but rises to 44 μm² per μm³ by 5 eV. The sphere's plasmon needs ε₁ near −3.5 and a small ε₂.", "From 0.60 eV to 2.49 eV, ε₁ is negative for one polarisation and positive for another, and that is the widest of several such stretches. But to count as hyperbolic it has to be larger in size than ε₂ in both, and no such range is 0.05 eV wide. Within that stretch it comes nearest at 0.88 eV, where ε is 15 + 29i across c and −57 + 42i along c."]}, "run_times": {"this_property": ["Our DFT code, r²SCAN single point with independent-particle optics (5 atoms, 864 k-points, 42 empty bands): 4.4 min on 4 vCPUs (AMD EPYC)."]}}